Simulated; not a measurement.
{"formula": "La4Ni2C5", "space_group": "Pmm2", "property": "electric field gradients and quadrupole couplings", "method": {"name": "r²SCAN", "program": "our DFT code", "known_error": "In our tests on 74 crystals, 83 quadrupole couplings of various elements lay typically 10% from the measured ones, and within 25% four times in five, though small ones can be far off."}, "notes": ["The gradients are for atoms at rest. Vzz is the tensor's principal value of largest size. A coupling is the size of eQVzz/h, for the isotope's tabulated quadrupole moment Q (Stone, IAEA, INDC(NDS)-0833, 2021). A site's number counts its element's sites in the structure's order.", "The gradient at Ni is less sure than the known error says. In our repeats of gradients over 0.3 × 10²¹ V/m² that passed our other checks, our DFT code's and VASP's sizes differed by over a quarter at 17 of 48 sites of Ni and 12 of 44 of Ir, against 4% of all others."], "caution": "Some of these results are doubtful; see the notes after them.", "values": {"sites": {"La1": {"Vzz_1e21_V_per_m2": -13.1, "asymmetry": 0.46, "Vzz_axis": "along a", "isotope": "139La", "quadrupole_coupling_size_MHz": 65.1, "highest_NQR_line_MHz": 13.7}, "La2": {"Vzz_1e21_V_per_m2": 20.8, "asymmetry": 0.52, "Vzz_axis": "along b", "isotope": "139La", "quadrupole_coupling_size_MHz": 103, "highest_NQR_line_MHz": 21.5}, "La3": {"Vzz_1e21_V_per_m2": 4.57, "asymmetry": 0.85, "Vzz_axis": "at 74° to its shortest bond (to C)", "isotope": "139La", "quadrupole_coupling_size_MHz": 22.8, "highest_NQR_line_MHz": 4.5}, "Ni": {"Vzz_1e21_V_per_m2": 5.88, "asymmetry": 0.26, "isotope": "61Ni", "quadrupole_coupling_size_MHz": 23.0, "highest_NQR_line_MHz": 11.6}, "C1": {"Vzz_1e21_V_per_m2": 0.46, "asymmetry": 0.37}, "C2": {"Vzz_1e21_V_per_m2": -3.52, "asymmetry": 0.45}, "C3": {"Vzz_1e21_V_per_m2": -3.74, "asymmetry": 0.16}}}, "structure": {"cell": {"a": 4.008, "b": 12.161, "c": 3.828}, "sites": [["La", "1a", 0, 0, 0], ["La", "1d", 0.5, 0.5, 0.1954], ["La", "2g", 0, 0.293, 0.6827], ["Ni", "2h", 0.5, 0.1158, 0.5083], ["C", "1b", 0, 0.5, 0.7546], ["C", "2h", 0.5, 0.1637, 0.0088], ["C", "2h", 0.5, 0.2582, 0.1984]], "relaxed_in": "r²SCAN", "starting_structure": "a guess, made by putting other elements into another crystal's structure, and relaxing or resizing it with learned potentials"}, "ground_state": {"method": "r²SCAN", "program": "our DFT code", "energy_above_hull_meV_per_atom": 51, "magnetic_order": "none"}, "notes_on_the_results": {"notes": ["At Ni, C1, C2 and C3, a coarser mesh of k-points may change the gradient by up to a quarter, or by 0.04 × 10²¹ V/m² where it is small.", "Where the asymmetry is near 1, Vzz's sign and axis say little."]}, "run_times": {"this_property": ["Our DFT code, r²SCAN single point with electric field gradients (11 atoms, 1,040 k-points): 27 s on 16 vCPUs (AMD EPYC).", "Our DFT code, r²SCAN single point with electric field gradients (11 atoms, 480 k-points): 53 s on 4 vCPUs (AMD EPYC).", "Together these used 11 vCPU-minutes."]}}